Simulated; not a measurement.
{"formula": "Na2CeNpBr8", "space_group": "P-1", "property": "magnetic ground state among collinear orders", "method": {"name": "r²SCAN+U (U = 1 eV on Ce)", "program": "dft", "known_error": "On oxides and halides of Ce and uranium we have tested it on only two measured magnets, which are too few to give its error."}, "notes": ["The moments are spins alone, and a site's is that within a sphere whose radius is about 0.4 of its atom's shortest bond.", "The values with spin–orbit coupling rest on a further run, with no atom moved and the spins started along c. All the others leave it out. A small change in Ce's spin doesn't show that the coupling matters little.", "A partly filled 5f shell has several states in r²SCAN, and a calculation can end in one that is up to 0.1 eV per atom above the lowest, with another gap and another ranking of the magnetic orders.", "The moments on neptunium are the spins alone, without the orbital moment, which opposes the spin and is usually as large or larger. The real moments on neptunium, and their order, may be quite different, or they may vanish.", "r²SCAN puts the filled 5f levels of neptunium too high and the empty ones too low, so the real gap may be much wider than r²SCAN's, as it was by 1.5 to 2 eV in our tests of three dioxides.", "With spin–orbit coupling a gap in r²SCAN+U is usually too narrow, so it needn't be nearer the real one than the gap without."], "caution": "Some of these results are doubtful; see the notes after them.", "structure": {"cell": {"a": 6.706, "b": 7.025, "c": 8.883, "alpha": 90.48, "beta": 90.49, "gamma": 92.67}, "sites": [["Na", "2i", 0.4989, 0.4981, 0.7491], ["Ce", "1a", 0, 0, 0], ["Np", "1b", 0, 0, 0.5], ["Br", "2i", 0.2282, 0.8396, 0.7483], ["Br", "2i", 0.2326, 0.8449, 0.2525], ["Br", "2i", 0.2636, 0.3312, 0.4959], ["Br", "2i", 0.2654, 0.3321, 0.9988]], "relaxed_in": "r²SCAN+U (U = 1 eV on Ce)", "starting_structure": "a calculated one from the Alexandria database"}, "values": {"magnetic_order": "ferromagnetic", "kind_of_order_is_decided_in_this_method": false, "net_moment_μB_per_formula_unit": 5.0, "magnetisation_T": 0.14, "site_moments_μB": {"Ce": 1.01, "Np": 3.74}, "with_spin_orbit": {"sizes_of_spin_moments_μB": {"Ce": 1.0, "Np": 3.61}, "net_spin_moment_μB_per_formula_unit": 4.87}, "without_it_on_the_same_k_points": {"sizes_of_spin_moments_μB": {"Ce": 1.01, "Np": 3.74}, "net_spin_moment_μB_per_formula_unit": 5.0}, "list_of_orders": [{"order": "spins opposed in none of the Np–Np pairs at 6.71 Å, all at 7.02 Å and half of the Ce–Np pairs at 4.44 Å", "energy_meV_per_magnetic_atom": -58}, {"order": "spins opposed in all of the Np–Np pairs at 6.71 Å, none at 7.02 Å and none of the Ce–Np pairs at 4.44 Å", "energy_meV_per_magnetic_atom": -2.1}, {"order": "spins opposed in none of the Np–Np pairs at 6.71 Å, none at 7.02 Å and half of the Ce–Np pairs at 4.44 Å", "energy_meV_per_magnetic_atom": -1.1}, {"order": "parallel spins", "energy_meV_per_magnetic_atom": 0}, {"order": "Ce opposed to Np (spins opposed in none of the Np–Np pairs at 6.71 Å, none at 7.02 Å and all of the Ce–Np pairs at 4.44 Å)", "energy_meV_per_magnetic_atom": 2.1}]}, "ground_state": {"method": "r²SCAN+U", "program": "dft", "energy_above_hull_meV_per_atom": 40}, "notes_on_the_results": {"notes": ["By their coarse meshes of k-points, the list's energies can be several meV off.", "The magnetic order is undecided, since the states that were compared may fill their orbitals differently. The values are for the one that ends lowest.", "This is the lowest state found from 12 collinear starts. The list's distances and energies, per Ce or Np atom, are from rougher runs with fewer k-points, on the structure relaxed from parallel spins. With the full k-points, and relaxed only where that promised a gain, the best other state lies 1.1 meV per Ce or Np atom higher. The list leaves out further states, from −0.7 up.", "The rougher runs and the final ones disagree by far more than their k-points explain, so they probably reached different fillings of the orbitals. So the differences from parallel spins in the list aren't couplings of the spins, and the order is in doubt.", "The electrons with a U may settle in several states, and this is the lowest that a search found in this cell. An order of f orbitals can distort a crystal far more here than it really does. The moment on Ce is the spin alone, without the orbital moment, which opposes the spin and is usually larger."]}}